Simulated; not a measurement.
{"film": "amorphous In–Ga–Zn oxide (In:Ga:Zn = 5:1:3)", "defect": "one F in place of an O", "series": "F atoms in place of O in amorphous In–Ga–Zn oxide (In:Ga:Zn = 5:1:3), from site to site", "method": "Plane-wave PAW DFT in our DFT code, at the one k-point (¼, ¼, ¼) and at the film's own fixed lattice. r²SCAN found the structures, with the middle of a smooth cutoff at 330 eV in the searches and then at 540 eV. HSE06, DD-PBE0 and HISS are single points at those structures, at 510 eV. DD-PBE0 has 1/ε∞ = 0.255 of exact exchange, by the film's calculated ε∞, and HISS is a double range-separated hybrid. An even number of electrons was relaxed without spin, and then tested for a lower magnetic state in r²SCAN, but not in the hybrids. \"HSE06, relaxed\" is no single point, but has each structure converged again in HSE06. At each charge DFT relaxed starting structures about the site. Where a first round of those gave a form of the wanted sort, with an even number of electrons, a learned potential proposed more. The lowest form of that sort was taken, which needn't be the lowest in the cell. Where hops were searched, it then settled, step by step, into any lower minimum that it reaches with its charge kept, either over less than 0.2 eV or, if that minimum is no hop away, by a way no higher than its lowest hop. The film wasn't annealed about it. At +1 it's the ion F⁻ at the chosen O's site, or within 2.5 Å of it. At −1, r²SCAN searched for a form that traps two further electrons on metals, of which one lies within 4.2 Å of that site or of the ion. Where there is none, or the level (+1/−1) lies over the conduction edge, it's a shallow donor as far as this search shows, and any such trap is at most metastable. Its starts had the ion at or beside its site, so that form and level are for an ion that has had no time to diffuse away. Parting into a neutral vacancy and a distant ion is often lower, and is estimated apart, where both were calculated. That adds the vacancy's formation energy to that of the added ion that is its cell's lowest in r²SCAN, with no interaction or barrier. Charge 0 wasn't searched, since all three traps of one electron that we tested gave it to the band in a larger cell. A formation energy has the Fermi level at the same method's conduction edge, counts F from ½F₂ and O from ½O₂ at rest, and has Kumagai and Oba's correction for a charge's images. A level (q/q′) is the Fermi level at which those charges' lowest forms tie. Unless they say otherwise, levels are counted from the same method's conduction edge in the perfect cell, with its atoms at rest, so a positive one is in the band. The valence edge is that cell's highest filled level, and a level under it means that the holes would rather be in the band. Two charges' forms may lie at different places, and what is calculated from both then includes the energy of that move. The edges are from a 2×2×2 mesh through Γ. Electrons that spread over more than a quarter of the atoms are the band's, and give no value. Atoms' charges and spins, lengths and harmonic wavenumbers are r²SCAN's, the last with all but the defect's own atoms held. A free energy adds the ideal gases, those atoms' modes and an O₂'s spin states, less the chosen O's three modes for each O of the film that those atoms include or replace, and no other change in the film's vibrations or edges. To see whether the glass itself had relaxed, each of r²SCAN's forms was undone and relaxed, which can miss a gain. A form one hop away wasn't, and may include one. It's the end of a hop that was recorded, and others may end lower. In, Ga and Zn count as bonded to O, F or N within 2.65, 2.35 and 2.5 Å, and to Cl within 0.35 more. Two anions are bonded within 2.1 Å, or 2.3 with Cl. A metal's count of O leaves out an added O₂. Its bond to O is broken or made if it passes that length by 0.15 Å on both sides. Coordinates are in Å from the middle of the defect's anions, or from the O that has most of a lone hole, as are a form's distances to the chosen site and to other forms. The film's change leaves out any atom that is added or taken out, with its bonds.", "film's_making": "The film is modelled by 6 cubic, periodic and stoichiometric cells of 168 atoms, with no surface and no hydrogen of their own. A learned potential cooled each from a melt, at 10 K/ps from 1,900 to 700 K, at no pressure. 2 more of this film's cells were dropped for beginning to crystallise. r²SCAN relaxed the cells to zero pressure, though a cube keeps a shear stress of about 1 GPa, and aged them: it put a vacancy (neutral, and +2) or a proton at each O, or a hydride beside each metal atom, relaxed, undid that and relaxed again, and kept any form that was over 0.04 eV lower with no O–O or metal–metal bond. A wider search can still find lower ones. A sputtered or ALD film isn't made so, and its structure may differ.", "known_errors": "At 30 sites of ten such defects in three compositions, r²SCAN's search was repeated with up to twice the starts and other random shakes. Of their 55 forms, 51 kept their energy within 0.05 eV. The other four differed by 0.3 to 0.5 eV (20 to 35% of r²SCAN's mean gap), two each way, so a search can miss a lower form. The two that fell were among the five traps beside F or Cl, so the level (+1/−1) may well be too high, there by 0.15 eV. In cells four times as large, relaxed again in r²SCAN at the lower cutoff and with no new search, 55 formation energies moved by 0.13 eV, and 39 levels by 0.12 (root mean squares; both about 9% of that gap). Those of charged added O, of two holes and of two trapped electrons moved by up to 0.5. At the same structures, 16 r²SCAN levels differed in VASP by 0.04 eV, and 47 formation energies by 0.08 (root mean squares; 3 and 6% of that gap). From each method's conduction edge, 27 two-electron levels of added O, and of N, F or Cl in an O's place, lay on average 0.60 eV higher in r²SCAN than in the RPA with G₀W₀'s edge, and 0.42 higher in HSE06 (20 and 14% of G₀W₀'s gap). DD-PBE0's and HISS's differed from the RPA's by 2 and 4% of it (root mean squares).", "lab_check": "No energy or level of this defect in an amorphous film was compared with a measurement, so those and their trends with composition are unchecked. In crystals, the enthalpies of making ZnF₂ and GaF₃ from their metals' oxides and F₂, with O₂ given off, were compared with measured ones, at 298 K and with r²SCAN's harmonic modes. HSE06's were 2.5% off (0.05 eV for each F; a root mean square), within our bar of 0.2 eV, r²SCAN's and DD-PBE0's 3%, and HISS's 6%. In crystalline In₂O₃ and ZnO, r²SCAN's search found no form that traps further electrons. That agrees with measured films of In₂O₃ and (Mg,Zn)O, in which F is a shallow donor, though most of their F gives no carrier. HSE06's gap of amorphous InGaZnO₄ is 21% under measured ones, and DD-PBE0's and HISS's are 8 to 9% over.", "cell": {"atoms": "In40 Ga8 Zn24 O96", "side_Å": 12.97, "film's_density_g/cm³": 6.31}, "site": "cell 5, site 89 (In2Zn2), an O that was chosen at random, apart from its cell's others", "that_O_in_the_perfect_film": {"its_metals_(and_how_many_O_each_has)": "Zn at 1.91 Å (4 O), Zn at 1.98 Å (4 O), In at 2.16 Å (5 O), In at 2.23 Å (6 O)", "Bader_charge_e": -1.29, "electron's_potential_energy_over_the_mean_at_O_eV": -0.59, "atoms_within_3.5_Å_of_it_xyz": "O 0.00 0.00 0.00; Zn -0.09 1.68 -0.90; Zn -0.98 -1.50 -0.85; In -0.49 -0.15 2.10; In 1.82 -1.28 0.22; O 0.17 -2.70 0.24; O 1.48 -0.94 2.38; O 1.93 1.62 1.77; O -2.17 -1.47 1.80; O -1.93 1.44 2.15; O 3.20 0.25 -0.42; O 0.06 1.52 -2.86; O -1.75 2.68 -0.66; O 1.52 2.79 -0.95; Ga 2.73 1.95 0.17; O -0.62 -2.12 -2.68"}, "cell's_gap_eV": {"r²SCAN": 0.99, "HSE06": 2.06, "DD-PBE0": 2.79, "HISS": 2.96, "HSE06, relaxed": 2.12}, "calculated_static_permittivity_in_the_correction": 14.3, "charges": [{"charge": "+1", "starting_structures": "26", "it_is": "a fluoride ion", "its_anions": [{"atom": "F", "its_metals_(and_how_many_O_each_has)": "Zn at 2.01 Å (3 O), Zn at 2.24 Å (4 O), In at 2.33 Å (4 O), In at 2.43 Å (5 O)", "Bader_charge_e": -0.81}], "from_the_chosen_site_Å": 0.12, "film's_change": {"furthest_move": "O by 0.59 Å", "move_over_0.5_Å": "1 O", "bonds_broken": "1 In–O", "bonds_made": "1 Zn–O"}, "atoms_within_3.5_Å_xyz": "F 0.00 0.00 0.00; Zn -0.12 1.78 -0.93; Zn -1.12 -1.82 -0.70; In -0.55 -0.38 2.23; In 1.94 -1.43 0.28; O 0.34 -2.78 0.24; O -1.94 -1.66 1.32; O 1.43 -1.03 2.41; O 1.89 1.52 1.80; O 0.10 1.40 -2.81; O 3.16 0.16 -0.39; O -1.80 2.57 -0.58; O -1.95 1.24 2.22; O 1.55 2.72 -0.91; Ga 2.74 1.85 0.22; O -0.64 -2.23 -2.57; Ga -2.91 1.76 0.69", "its_own_atoms'_wavenumbers_cm⁻¹": [366, 206, 194], "formation_energy_eV": {"r²SCAN": -0.73, "HSE06": -0.64, "DD-PBE0": -0.32, "HISS": -0.36, "HSE06, relaxed": -0.57}, "of_which_the_images'_correction_in_r²SCAN_eV": 0.1, "to_add_for_a_free_energy_eV": {"against": "1 bar of F₂ and 0.2 bar of O₂", "100 °C": -0.08, "250 °C": -0.11, "400 °C": -0.15}}, {"charge": "−1", "starting_structures": "44, of which 34 shared their charge with a band, or had no bond to hold it", "it_is": "a fluoride ion, with two electrons trapped near it", "its_anions": [{"atom": "F", "its_metals_(and_how_many_O_each_has)": "Zn at 2.01 Å (4 O), Zn at 2.02 Å (3 O), In at 2.27 Å (5 O)", "Bader_charge_e": -0.81}], "trapped_electrons": {"of_the_highest_filled_level": "Ga with 3 O has 20% (and gains 0.82 e), In with 5 O has 9% (and gains 0.33 e)", "closest_of_those_metals": "Ga–In at 2.83 Å, against 3.35 in the perfect film"}, "from_the_chosen_site_Å": 0.8, "film's_change": {"furthest_move": "O by 1.46 Å", "move_over_0.5_Å": "2 O", "bonds_broken": "1 In–O and 1 Ga–O", "bonds_made": "1 In–O and 2 Zn–O"}, "atoms_within_3.5_Å_xyz": "F 0.00 0.00 0.00; Zn 0.66 1.79 -0.62; Zn -0.19 -1.86 -0.76; In 0.36 -0.13 2.24; O 1.56 1.63 1.45; O 1.04 -2.55 0.52; O -1.07 2.60 -0.50; Ga -2.14 1.75 0.77; O -1.35 -1.57 1.99; O -1.31 1.25 2.37; O 0.81 1.31 -2.61; O -2.15 -1.96 -0.97; O -3.17 0.42 0.01; In 2.89 -1.33 0.38; Zn -1.40 2.01 -2.43", "its_own_atoms'_wavenumbers_cm⁻¹": [417, 282, 164], "trapped_electrons'_Kohn–Sham_level_from_the_conduction_edge_eV": {"r²SCAN": -0.21, "HSE06": -0.77, "DD-PBE0": -1.46, "HISS": -1.29, "HSE06, relaxed": -0.87}, "formation_energy_eV": {"r²SCAN": 2.58, "HSE06": 2.56, "DD-PBE0": 2.24, "HISS": 2.48, "HSE06, relaxed": 2.52}, "of_which_the_images'_correction_in_r²SCAN_eV": 0.09, "to_add_for_a_free_energy_eV": {"against": "1 bar of F₂ and 0.2 bar of O₂", "100 °C": -0.07}}], "between_the_charges'_forms_in_r²SCAN_Å": {"+1 and −1": 0.8}, "levels_from_the_conduction_edge_eV": {"(+1/−1)": {"r²SCAN": 1.66, "HSE06": 1.6, "DD-PBE0": 1.28, "HISS": 1.42, "HSE06, relaxed": 1.55}}, "stablest_of_these_charges_at_the_conduction_edge,_before_any_hop": {"r²SCAN": "+1", "HSE06": "+1", "DD-PBE0": "+1", "HISS": "+1", "HSE06, relaxed": "+1"}, "those_methods_agree_on_it": true, "formation_energy_of_this_site's_bare_vacancy,_before_any_settling_elsewhere,_by_charge_eV": {"+2": {"r²SCAN": 2.82, "HSE06": 3.11, "DD-PBE0": 3.78, "HISS": 4.31, "HSE06, relaxed": 3.23}, "0": {"r²SCAN": 3.96, "HSE06": 3.77, "DD-PBE0": 3.8, "HISS": 4.27}}, "energy_of_filling_it_from_½F₂,_with_electrons_at_the_conduction_edge_eV": {"from charge 0 to +1": {"r²SCAN": -4.69, "HSE06": -4.41, "DD-PBE0": -4.12, "HISS": -4.63}, "from charge +2 to +1": {"r²SCAN": -3.55, "HSE06": -3.76, "DD-PBE0": -4.1, "HISS": -4.67, "HSE06, relaxed": -3.8}}, "if_it_parts_into_that_vacancy_and_a_distant_ion": {"added_ions_compared_in_this_cell": 2, "formation_energy_of_the_lowest_at_−1_eV": {"r²SCAN": -3.2, "HSE06": -3.14, "DD-PBE0": -3.48, "HISS": -3.87, "HSE06, relaxed": -3.16}, "its_sum_with_the_neutral_vacancy's_eV": {"r²SCAN": 0.76, "HSE06": 0.63, "DD-PBE0": 0.31, "HISS": 0.4}, "that_sum_over_the_searched_form_at_−1_eV": {"r²SCAN": -1.82, "HSE06": -1.92, "DD-PBE0": -1.93, "HISS": -2.08}, "level_(+1/−1)_with_that_sum,_from_the_conduction_edge_eV": {"r²SCAN": 0.75, "HSE06": 0.64, "DD-PBE0": 0.32, "HISS": 0.38}}, "notes": ["At charge −1, in r²SCAN, the highest filled level lies over the conduction edge or within 0.3 eV of it, so in a larger cell the band may take its electrons.", "In r²SCAN, HSE06, DD-PBE0, HISS and relaxed HSE06 it's a shallow donor here, unless the ion can leave its site behind, and this form at −1 is at most metastable."], "note_on_the_runs": "A run of rough relaxations has up to four, with the time of all and the steps of the longest.", "run_times": ["rough r²SCAN relaxations of a search, in our DFT code, 23 runs (168 atoms): 71 to 980 s each on 4 vCPUs (AMD EPYC, Intel Xeon).", "relaxations with a learned potential, and not DFT (168 atoms): 7 s on one shared H100.", "r²SCAN relaxation and single point, in our DFT code, 3 runs (168 atoms): 267 to 332 s each on 8 vCPUs (AMD EPYC, AMD EPYC 9755).", "single points in HSE06, DD-PBE0, HISS, with the search for lower states, in our DFT code, 2 runs (168 atoms): 41 to 55 s each on one H100.", "HSE06 relaxation and single point, in our DFT code, 2 runs (168 atoms): 31 to 32 s each on one H100.", "r²SCAN force constants by finite differences, in our DFT code, 3 runs (168 atoms): 283 to 381 s each on 8 vCPUs (AMD EPYC, AMD EPYC 9755).", "the molecule F₂ in each method, with its modes, in our DFT code (2 atoms): 210 s on 8 vCPUs (AMD EPYC 9755).", "the molecule O₂ in each method, in our DFT code (2 atoms): 43 s on one H200.", "rough r²SCAN relaxations of a search, in our DFT code (168 atoms): 63 s on 8 vCPUs (AMD EPYC).", "single points in HSE06, DD-PBE0, HISS, with the search for lower states, in our DFT code (168 atoms): 54 s on one H200.", "HSE06 relaxation and single point, in our DFT code (168 atoms): 24 s on one H200.", "single points in r²SCAN, HSE06, DD-PBE0, HISS, with the search for lower states, in our DFT code (168 atoms): 136 s on one H200.", "single points in HSE06, with the search for lower states, in our DFT code (168 atoms): 36 s on one H200."]}